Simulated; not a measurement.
{"formula": "Na2FeF5", "space_group": "C2/c", "property": "relaxed structure and formation energy", "method": {"name": "r²SCAN+U (U = 2.5 eV on Fe)", "program": "dft", "known_error": "On oxides and halides with a U in our tests, it missed measured formation enthalpies by 0.03 eV per atom and volumes by 1% on average. Its competing phases and elements may have used any of our builds. Put on one zero, their energies agreed within 0.13 meV per atom in nine of ten, but about one magnetic run in fifty ended in another state."}, "notes": ["A learned potential took the relaxation's first steps, and DFT finished it. No distortion of lower symmetry was looked for, except any that an order of spins or orbitals brings, so the crystal may be unstable against one.", "The hull is built from a list of measured and predicted phases of these elements, in the same method. Most of those were relaxed by a learned potential and then loosely by DFT, which in a few left the potential's cell as it was.", "The energies of the metals with a U, and of O₂, F₂ and Cl₂, each have a shift that is fitted to measured formation enthalpies.", "In our tests on fluorides of Cr and Co, the method favoured the metal's higher valence by about 0.2 eV per metal atom, which bears on the energy above the hull.", "A label such as F1 counts that element's sites, in the structure's order.", "The formation energy is relative to bcc Na, Fe's fitted energy and F₂'s fitted energy.", "In our tests on five chlorides and bromides, the gap in r²SCAN with a U was up to 1.5 eV too narrow. We have tested no fluoride, whose gap may be several eV too narrow.", "r²SCAN+U can choose the wrong magnetic order, or give one to a crystal that really has none."], "structure": {"cell": {"a": 11.516, "b": 5.398, "c": 7.442, "beta": 113.36}, "sites": [["Na", "8f", 0.1393, 0.5006, 0.2575], ["Fe", "4a", 0, 0, 0], ["F", "4e", 0, 0.8475, 0.25], ["F", "8f", 0.0713, 0.3059, 0.4613], ["F", "8f", 0.1647, 0.1358, 0.1354]], "relaxed_in": "r²SCAN+U (U = 2.5 eV on Fe)", "before_relaxation": {"source": "a calculated one from the Alexandria database", "space_group": "C2/c", "cell": {"a": 11.621, "b": 5.507, "c": 7.552, "beta": 112.63}, "sites": [["Na", "8f", 0.1409, 0.4986, 0.2571], ["Fe", "4a", 0, 0, 0], ["F", "4e", 0, 0.8524, 0.25], ["F", "8f", 0.0726, 0.3031, 0.4633], ["F", "8f", 0.1637, 0.1363, 0.1311]]}}, "values": {"formation_energy_eV_per_atom": -2.85, "energy_above_hull_meV_per_atom": 11, "band_gap_eV": 3.64, "gap_is_direct": true, "least_direct_gap_eV": 3.64, "density_g_per_cm3": 3.08, "volume_Å3_per_atom": 13.27, "magnetic_order": "antiferromagnetic", "kind_of_order_is_decided_in_this_method": true, "net_moment_μB_per_formula_unit": 0.0, "dimensions_of_bonding": 3, "is_polar": false, "nearest_neighbours_Å": {"Fe–F": 1.91, "Na–F": 2.2}, "neighbours": {"Na": "6 F at 2.20 to 2.55 Å", "Fe": "6 F (2 at 1.91, 2 at 1.92 and 2 at 2.03 Å) [FeF₆ octahedron, angles 87 to 93°]", "F1": "2 Fe at 2.03 Å (132° apart) and 2 Na at 2.45 Å", "F2": "1 Fe at 1.92 Å and 3 Na (1 at 2.23, 1 at 2.28 and 1 at 2.55 Å)", "F3": "1 Fe at 1.91 Å and 2 Na at 2.20 and 2.24 Å"}, "shortest_distances_of_other_pairs_Å": {"Na–Na": 3.16, "Na–Fe": 3.33, "Fe–Fe": 3.72}, "lowest_mixture_of_other_formulas": [{"formula": "Na3FeF6", "space_group": "P2_1/c", "share_of_atoms": 0.625, "formation_energy_eV_per_atom": -2.903}, {"formula": "NaFeF4", "space_group": "P2_1/c", "share_of_atoms": 0.375, "formation_energy_eV_per_atom": -2.79}], "energy_above_that_mixture_meV_per_atom": 11}, "notes_on_the_results": {"notes": ["Through its 6 F, Na shares a face with 1 Na, edges with 1 Na and 2 Fe, and corners with 4 Na (Na–F–Na 111 to 115°) and 3 Fe. Through its 6 F, Fe shares edges with 4 Na, and corners with 6 Na and 2 Fe (Fe–F–Fe 132°).", "Another structure of this formula, one built by analogy with a form of Li₂FeF₅, in space group P-1, lies 9 meV per atom above the crystal.", "The relaxed crystal is itself among the listed phases, one from Alexandria.", "Occupations of the d shells' natural orbitals, out of 1 for each spin, with U = 2.5 eV on Fe: Fe, majority 1.00, 0.99 × 4 and minority 0.23, 0.18, 0.09, 0.08, 0.07.", "The band gap is direct, at the zone-boundary point k = (0, 0, 0.5). The valence bands are as high at Γ, to within 0.01 eV. The conduction bands are as low at the zone-boundary point k = (0.5, 0.5, −0.5), to within 0.01 eV. Here k is in the reciprocal axes of the conventional cell."]}, "run_times": {"relaxation_and_ground_state": ["The learned potential PET-OMat, first guess at the structure, which DFT may not use (16 atoms): 7 s on 4 vCPUs (Intel Xeon).", "r²SCAN+U single point, 16 runs: from 6 s (16 atoms, 36 k-points, spin-polarised, light settings) to 42 s (32 atoms, 15 k-points, spin-polarised, light settings) on 4 vCPUs, summing to 5.0 min.", "r²SCAN+U single point (16 atoms, 200 k-points, spin-polarised): 14 s on 16 vCPUs (Intel Xeon).", "r²SCAN+U relaxation (16 atoms, 45 k-points, spin-polarised, 5 steps): 22 s on 4 vCPUs (Intel Xeon 6975P-C).", "r²SCAN+U single point with band energies (16 atoms, 200 k-points, bands at 156 k-points, spin-polarised): 1.8 min on 4 vCPUs (Intel Xeon 6975P-C).", "r²SCAN+U single point with band energies (16 atoms, 200 k-points, bands at 82 k-points, spin-polarised): 32 s on 16 vCPUs (Intel Xeon).", "Together these used 41 vCPU-minutes."]}}